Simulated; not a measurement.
{"formula": "AgAlSeS", "space_group": "Cc", "property": "second-order optical susceptibility", "method": {"name": "r²SCAN perturbation theory to third order, for the electrons at low frequency with the ions held", "program": "The DFT code, with our own scripts for the figures over directions", "known_error": "In our tests on 17 crystals with gaps over 1.5 eV in r²SCAN, a main entry was typically 15% from the one measured with infrared light and at worst 3 times it, in NaNO₂, and small entries were far rougher."}, "notes": ["The response has local fields but no excitons, and keeps r²SCAN's own gap, which is about 2.1 eV on its k-mesh, though a mesh can miss the band edges.", "d is half of χ⁽²⁾, in Voigt's notation with x along a, y along b and z normal to both. Symmetry, and Kleinman's at low frequency, gives the entries that aren't listed, and all change sign in the inverted crystal.", "A powder's d is Kurtz and Perry's root mean square over orientations, which ignores phase matching. The largest d is a size, without its sign.", "The remaining notes are on the crystal's structure and ground state.", "r²SCAN puts Cu's and Ag's filled d levels too high, so such a compound's gap is typically 0.6 to 1.1 eV too narrow, and can close."], "values": {"powder_d_pm_per_V": 6.04, "largest_d_with_pump_and_harmonic_polarised_alike_pm_per_V": 10.9, "light_polarised_for_that_d": "at θ = 49° from z and φ = 0° from x", "d_pm_per_V": {"d31": -6.83, "d32": 6.48, "d13": -3.14, "d12": -0.72, "d33": -0.52, "d11": -0.21}, "refractive_indices_for_light_polarised": {"at θ = 15° from z and φ = 180° from x": 2.33, "along b": 2.408, "at θ = 75° from z and φ = 0° from x": 2.412}, "miller_ratio_pm_per_V": 0.059}, "structure": {"cell": {"a": 8.291, "b": 8.303, "c": 6.677, "beta": 127.36}, "sites": [["Ag", "4a", 0, 0.1414, 0], ["Al", "4a", 0.016, 0.3799, 0.5011], ["Se", "4a", 0.1545, 0.1399, 0.747], ["S", "4a", 0.1173, 0.4013, 0.2543]], "relaxed_in": "r²SCAN", "starting_structure": "a calculated one, made by putting other elements into a structure from the Materials Project or the Crystallography Open Database and relaxing it with the learned potential PET-OMat"}, "ground_state": {"method": "r²SCAN", "program": "dft", "energy_above_hull_meV_per_atom": 4, "magnetic_order": "none"}, "notes_on_the_results": {"notes": ["Miller's ratio is the powder's d over the cube of the mean linear susceptibility. The run bounds its own numerical error at 0.03 pm/V in an entry of d."]}, "run_times": {"this_property": ["r²SCAN DFPT Raman tensors and χ⁽²⁾ with their ground state (8 atoms, 4×4×4 k-mesh, 294-point k-mesh for the density and further k-points of its own for the field's response): 3.7 min on 16 vCPUs (AMD EPYC)."]}}